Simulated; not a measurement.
{"formula": "Cd5(PO4)3Cl", "space_group": "P6_3/m", "property": "electric field gradients and quadrupole couplings", "method": {"name": "r²SCAN", "program": "dft", "known_error": "In our tests on 74 crystals, 83 quadrupole couplings of various elements lay typically 10% from the measured ones, and within 25% four times in five, though small ones can be far off."}, "notes": ["The gradients are for atoms at rest. Vzz is the tensor's principal value of largest size. A coupling is the size of eQVzz/h, for the isotope's tabulated quadrupole moment Q (Stone, IAEA, INDC(NDS)-0833, 2021). A site's number counts its element's sites in the structure's order.", "The remaining notes are on the crystal's structure and ground state.", "The gap in r²SCAN is typically 20 to 30% too narrow, by our tests."], "structure": {"cell": {"a": 9.753, "c": 6.493}, "sites": [["Cd", "4f", "1/3", "2/3", 0.0049], ["Cd", "6h", 0.2745, 0.024, 0.25], ["P", "6h", 0.4053, 0.3783, 0.25], ["O", "6h", 0.149, 0.6441, 0.25], ["O", "6h", 0.5429, 0.1334, 0.25], ["O", "12i", 0.0765, 0.3459, 0.5597], ["Cl", "2a", 0, 0, 0.25]], "relaxed_in": "r²SCAN", "starting_structure": "a measured one from the Crystallography Open Database"}, "values": {"sites": {"Cd1": {"Vzz_1e21_V_per_m2": -4.51, "asymmetry": 0.0}, "Cd2": {"Vzz_1e21_V_per_m2": 8.57, "asymmetry": 0.61}, "P": {"Vzz_1e21_V_per_m2": 1.05, "asymmetry": 0.27}, "O1": {"Vzz_1e21_V_per_m2": 9.6, "asymmetry": 0.36, "isotope": "17O", "quadrupole_coupling_size_MHz": 5.94, "highest_NQR_line_MHz": 1.74}, "O2": {"Vzz_1e21_V_per_m2": 7.89, "asymmetry": 0.23, "isotope": "17O", "quadrupole_coupling_size_MHz": 4.88, "highest_NQR_line_MHz": 1.45}, "O3": {"Vzz_1e21_V_per_m2": 8.97, "asymmetry": 0.45, "isotope": "17O", "quadrupole_coupling_size_MHz": 5.55, "highest_NQR_line_MHz": 1.61}, "Cl": {"Vzz_1e21_V_per_m2": -14.1, "asymmetry": 0.0, "Vzz_axis": "along c", "isotope": "35Cl", "quadrupole_coupling_size_MHz": 27.9, "highest_NQR_line_MHz": 14.0}}}, "ground_state": {"method": "r²SCAN", "program": "dft", "energy_above_hull_meV_per_atom": 0, "magnetic_order": "none"}, "notes_on_the_results": {"notes": ["By Löwdin's projections, Cl's p orbital along the axis of Vzz holds 1.99 electrons, and the two across it 1.84 each on average. These counts move charge from anions to cations, so they compare only between sites with like neighbours, and to about 0.03 electron. In our tests an imbalance of under 0.2 electron followed the gradient poorly."]}, "run_times": {"this_property": ["r²SCAN single point with electric field gradients (42 atoms, 96 k-points): 13 s on 16 vCPUs (AMD EPYC).", "r²SCAN single point (42 atoms, 96 k-points): 21 s on 16 vCPUs (AMD EPYC).", "Together these used 9.1 vCPU-minutes."]}}